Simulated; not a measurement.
{"formula": "Sc3Au4Si2", "space_group": "C2/m", "property": "relaxed structure and formation energy", "method": {"name": "r²SCAN", "program": "our DFT code", "known_error": "On alloys and other crystals with few anions or none in our tests, it missed measured formation enthalpies by 0.05 eV per atom and volumes by 1.5% on average. Its competing phases and elements may have used any of our builds. Put on one zero, their energies agreed within 0.13 meV per atom in nine of ten, but about one magnetic run in fifty ended in another state."}, "notes": ["A learned potential took the relaxation's first steps, and DFT finished it. No distortion of lower symmetry was looked for, except any that an order of spins or orbitals brings, so the crystal may be unstable against one.", "The values with spin–orbit coupling rest on a further run, with no atom moved. All the others leave it out. In our tests on six compounds, our DFT code and VASP differed by 0.01 eV per atom on average in the coupling's effect on the formation energy.", "The hull is built from a list of measured and predicted phases of these elements, in the same method. Most of those were relaxed by a learned potential and then loosely by DFT, which in a few left the potential's cell as it was.", "In our tests the cohesive energies of 22 transition metals missed by 0.4 eV per atom on average, and a compound carries its elements' errors in proportion.", "The states at the Fermi level are averaged over about 0.1 eV.", "A label such as Sc1 counts that element's sites, in the structure's order.", "The formation energy is relative to hcp Sc (ferromagnetic in r²SCAN, unlike the real metal; the moments lower that metal by about 40 meV per Sc atom), fcc Au and diamond Si.", "Our list of phases has no other structure of this formula, so none was compared."], "structure": {"cell": {"a": 10.052, "b": 4.338, "c": 8.346, "beta": 116.2}, "sites": [["Sc", "2a", 0, 0, 0], ["Sc", "4i", 0.344, 0, 0.3194], ["Au", "4i", 0.0871, 0, 0.4086], ["Au", "4i", 0.2991, 0, 0.9449], ["Si", "4i", 0.3816, 0, 0.7122]], "relaxed_in": "r²SCAN", "before_relaxation": {"source": "a calculated one from the Alexandria database", "space_group": "C2/m", "cell": {"a": 10.111, "b": 4.381, "c": 8.393, "beta": 116.94}, "sites": [["Sc", "2a", 0, 0, 0], ["Sc", "4i", 0.3434, 0, 0.32], ["Au", "4i", 0.0869, 0, 0.4088], ["Au", "4i", 0.3007, 0, 0.9468], ["Si", "4i", 0.3846, 0, 0.7145]]}}, "values": {"formation_energy_eV_per_atom": -0.746, "energy_above_hull_meV_per_atom": 82, "cohesive_energy_eV_per_atom": 4.65, "band_gap_eV": 0.0, "states_at_fermi_level_per_eV_per_atom": 0.38, "unenhanced_sommerfeld_coefficient_mJ_per_K2_per_mol_of_atoms": 0.89, "density_g_per_cm3": 9.95, "volume_Å3_per_atom": 18.14, "magnetic_order": "none", "formation_energy_with_spin_orbit_eV_per_atom": -0.781, "band_gap_with_spin_orbit_eV": 0.0, "states_at_fermi_level_with_spin_orbit_per_eV_per_atom": 0.38, "dimensions_of_bonding": 3, "is_polar": false, "nearest_neighbours_Å": {"Au–Si": 2.43, "Sc–Au": 2.86, "Sc–Si": 2.88}, "neighbours": {"Sc1": "8 Au (4 at 2.86, 2 at 3.12 and 2 at 3.24 Å), 4 Si at 3.06 Å and 2 Sc at 3.30 Å", "Sc2": "4 Si (1 at 2.88, 2 at 3.06 and 1 at 3.13 Å), 8 Au at 2.95 to 3.10 Å and 2 Sc at 3.25 and 3.30 Å", "Au1": "3 Si (2 at 2.47 and 1 at 2.93 Å, the nearest two 123° apart), 1 Au at 2.78 Å and 6 Sc (3 at 2.99, 2 at 3.10 and 1 at 3.12 Å)", "Au2": "1 Si at 2.43 Å, 2 Au at 2.71 Å and 6 Sc at 2.86 to 3.24 Å [1 more Si at 3.22 Å]", "Si": "4 Au (1 at 2.43, 2 at 2.47 and 1 at 2.93 Å) and 6 Sc (1 at 2.88, 4 at 3.06 and 1 at 3.13 Å)"}, "shortest_distances_of_other_pairs_Å": {"Si–Si": 4.0}, "lowest_mixture_of_other_formulas": [{"formula": "ScAuSi", "space_group": "P-6m2", "share_of_atoms": 0.667, "formation_energy_eV_per_atom": -0.805, "structure_is_from": "the Materials Project"}, {"formula": "ScAu2", "space_group": "I4/mmm", "share_of_atoms": 0.333, "formation_energy_eV_per_atom": -0.874, "structure_is_from": "the Materials Project"}], "energy_above_that_mixture_meV_per_atom": 82}, "notes_on_the_results": {"notes": ["No lower state came from starting with parallel or opposed spins."]}, "run_times": {"relaxation_and_ground_state": ["The learned potential PET-MAD, first guess at the structure, which DFT may not use (9 atoms): 15 s on 4 vCPUs (AMD EPYC).", "Our DFT code, r²SCAN single point, 9 runs (9 atoms): from 12 s (192 k-points, spin-polarised, light settings) to 33 s (240 k-points, light settings) on 4 vCPUs, summing to 3.0 min.", "Our DFT code, r²SCAN single point, 5 runs: from 6 s (9 atoms, 576 k-points) to 20 s (18 atoms, 120 k-points, spin-polarised, light settings) on 16 vCPUs, summing to 64 s.", "Our DFT code, r²SCAN relaxation (9 atoms, 240 k-points, 8 steps): 18 s on 16 vCPUs (Intel Xeon).", "Our DFT code, r²SCAN single point with band energies (9 atoms, 288 k-points, bands at 386 k-points): 12 s on 16 vCPUs (AMD EPYC).", "Our DFT code, r²SCAN single point with density of states (9 atoms, 120 k-points, 960-point k-mesh for the density of states): 8 s on 16 vCPUs (AMD EPYC).", "Our DFT code, r²SCAN+SOC single point with density of states (9 atoms, 120 k-points, 960-point k-mesh for the density of states): 21 s on 16 vCPUs (AMD EPYC).", "Together these used 46 vCPU-minutes."]}}